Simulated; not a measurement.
{"material": "amorphous Si₆₄Al₃₆ oxynitride with 52% N", "nominal_atomic_percent": {"Al": 14.73, "N": 30.73, "O": 28.36, "Si": 26.18}, "how_its_cells_were_made": "The learned potential PET-MAD-S 1.6 cooled 6 melts of about 100 atoms (starting temperature 3700 to 4100 K) at 82 to 91 K/ps, with its pressure corrected to DFT's, to 45% of their starting temperature, and then to 300 K in a few ps. VASP, in r²SCAN+rVV10 without spin, then relaxed each glass's atoms and volume at 0 K. Springs kept the hot anions from pairing. So fast a quench leaves more disorder than a real glass has, and the composition may really crystallise or unmix.", "cell": "Number 2 of 6. One cell's values scatter about the glass's.", "atoms_in_the_cell": {"Al": 14, "N": 30, "O": 28, "Si": 26}, "structure": {"method": "A learned potential's quench, last relaxed in r²SCAN+rVV10 by our DFT code.", "cubic_cell_side_angstrom": 10.372, "positions_angstrom": {"Al": [[10.26, 1.23, 0.01], [1.97, 7.49, 0.23], [1.51, 0.9, 8.5], [10.37, 4.56, 4.69], [3.94, 8.08, 5.4], [3.37, 8.24, 2.34], [7.03, 7.52, 9.35], [5.2, 4.14, 1.53], [10.01, 7.72, 4.47], [5.0, 3.3, 4.08], [3.2, 1.76, 5.26], [7.07, 7.32, 5.16], [7.66, 4.65, 2.68], [3.24, 0.34, 0.04]], "N": [[5.72, 8.54, 5.26], [0.65, 9.88, 2.77], [4.12, 4.73, 2.92], [8.15, 8.82, 8.65], [9.78, 4.93, 7.63], [1.62, 4.15, 9.18], [3.22, 3.56, 5.97], [0.11, 10.31, 9.08], [3.69, 8.21, 7.21], [9.86, 2.03, 1.64], [1.81, 5.75, 6.85], [8.8, 4.54, 1.02], [0.23, 7.98, 0.14], [6.44, 5.54, 1.26], [1.6, 0.9, 5.05], [4.23, 5.28, 7.84], [1.83, 1.65, 10.29], [7.64, 5.84, 9.12], [6.48, 3.1, 2.82], [6.71, 6.07, 3.72], [1.64, 5.05, 4.13], [3.91, 6.31, 5.03], [9.05, 9.86, 1.32], [1.43, 4.07, 1.57], [6.69, 3.26, 10.04], [4.88, 7.42, 2.56], [0.93, 2.23, 7.43], [3.98, 3.63, 0.25], [4.26, 0.39, 6.16], [8.46, 0.79, 3.76]], "O": [[2.78, 6.66, 9.25], [9.47, 2.77, 9.29], [6.0, 0.83, 4.22], [4.86, 2.7, 8.07], [10.09, 2.99, 5.29], [3.87, 2.07, 3.72], [5.66, 9.86, 8.25], [3.05, 9.06, 3.91], [4.76, 1.15, 10.27], [5.72, 3.78, 5.66], [2.96, 9.04, 0.78], [7.19, 0.07, 6.31], [7.64, 1.12, 8.66], [5.32, 7.44, 9.22], [6.65, 0.45, 1.75], [9.93, 7.44, 2.77], [7.63, 3.6, 7.56], [3.04, 0.0, 8.61], [9.39, 4.33, 3.28], [9.65, 0.46, 6.17], [7.51, 6.23, 6.5], [7.34, 8.4, 2.87], [0.95, 8.59, 5.14], [8.57, 8.59, 5.12], [2.35, 6.71, 1.86], [6.9, 8.16, 0.67], [0.05, 7.67, 7.82], [9.98, 6.23, 5.43]], "Si": [[2.28, 3.31, 0.22], [5.05, 2.64, 9.7], [7.47, 4.85, 0.09], [7.81, 2.68, 8.88], [7.24, 10.08, 8.04], [8.5, 10.25, 5.23], [2.56, 5.23, 8.3], [4.17, 9.8, 7.56], [1.56, 9.79, 4.25], [9.69, 0.63, 2.54], [8.05, 5.2, 7.62], [4.65, 3.84, 6.88], [0.37, 1.68, 5.93], [10.21, 8.62, 1.69], [6.92, 1.43, 3.05], [6.47, 7.12, 2.14], [7.46, 9.42, 1.61], [9.9, 8.74, 9.01], [5.66, 10.19, 5.4], [2.7, 5.13, 5.46], [2.37, 5.09, 2.62], [0.23, 6.29, 7.01], [4.22, 6.98, 8.23], [0.26, 3.56, 8.26], [4.89, 6.11, 3.67], [10.04, 3.74, 1.79]]}}, "density": {"method": "The volume that VASP's r²SCAN+rVV10 gave after the learned potential's quench.", "known_error": "It was 4% from the measured density (root mean square) in 45 oxide glasses and dense films.", "g_per_cm3": 2.94}, "thermal_conductivity": {"method": "Calculated by the harmonic theory of Allen and Feldman, in r²SCAN+rVV10 without spin, by our plane-wave PAW DFT code. That relaxed the cell's atoms again at its volume, to 0.003 eV/Å, and found its force constants by perturbation theory, at 500 eV and Γ. They were interpolated to 4×4×4 wavevectors, with the long-ranged forces of the Born charges. A mode's diffusivity sums its couplings to the others by the heat flux, and we gave that sum's delta function a Gaussian's standard deviation of 1.7 meV, which is four spacings of the lower half of the modes. The modes have Bose–Einstein statistics, and the structure is frozen at every temperature. Anharmonicity, the long free paths of sound waves, any electrons' heat and a film's interfaces are left out.", "known_error": "It usually reads low, and it failed its check on films. For about 55 bulk oxide glasses at room temperature, it gave a median 0.8 of the measured value, and 0.65 to 1.1 for eight in ten. About a quarter of those were measured as diffusivities, which we multiplied by our own heat capacities. For 19 oxide and nitride films the median was 0.8 too, but that range was 0.5 to 1.6, and it predicted the changes between one laboratory's films no better than assuming none. In–Zn and In–Ga–Zn oxides read 0.45 to 0.75, and no oxide of Hf or Zr could be checked. Other temperatures are nearly unchecked, and the cold values can be much lower still, as Si₃N₄'s was at 100 K.", "cautions": ["Some of these results are doubtful; see the notes after them."], "at_300_k_w_per_m_k": 1.27, "along_x_y_and_z_at_300_k_w_per_m_k": [1.21, 1.35, 1.26], "by_temperature_w_per_m_k": {"100 K": 0.496, "150 K": 0.779, "200 K": 0.994, "250 K": 1.15, "300 K": 1.27, "400 K": 1.43, "500 K": 1.53, "600 K": 1.59}, "notes_on_the_results": {"cautions": ["In this cell, halving or doubling the Gaussian changes the value at 100 K by 15%."]}}, "dielectric_response": {"method": "Perturbation theory in r²SCAN+rVV10 by our DFT code, on a shifted 2×2×2 mesh, with the ions' part from the harmonic modes at Γ. One soft mode can dominate that part in a cell.", "known_error": "These weren't themselves checked against measurements. In 356 oxide cells both constants were a median 2% above those of a method in VASP, whose static constant erred by about 25% against measured oxides. That one was 1.6 to 1.8 times too high for five of nine films with much La or Zr, and only 0.4 to 0.6 of the four highest measured constants, those of Nb₂O₅, SrTa₂O₆, LaLuO₃ and a bismuth borate.", "electronic_dielectric_constant": 3.35, "static_dielectric_constant": 7.6, "mean_born_charges_e": {"Al": 2.78, "N": -2.29, "O": -1.92, "Si": 3.21}}, "run_times": ["r²SCAN+rVV10 relaxation, perturbation theory with a field and Allen–Feldman sums in our DFT code (98 atoms): 326 s on 16 vCPUs (AMD EPYC)."]}